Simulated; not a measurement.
{"formula": "As2SeS2", "space_group": "P2_1/c", "property": "surface energy and band edges", "of": {"face": "(1 0 1)", "termination": "half a plane of As2S2, with AsSeS at 0.37 Å beneath it as cut"}, "method": {"name": "r²SCAN+rVV10 on a slab, with HSE06 for the band edges that are marked so", "program": "dft", "known_error": "In our tests on ten faces, ionisation energies were on average 0.4 eV off in HSE06 and 0.8 in r²SCAN, and up to 1.1 and 1.7 too low (MgO), and seven faces' affinities 0.3 and 0.4 eV off on average, and up to 0.9 and 1.2; the surface energy is untested."}, "notes": ["Layers, chains or molecules can stay where the learned potential left them, with forces under the limit, so the outer atoms' moves are unsure.", "The cut leaves half of one plane on each side, and a face that ends in a whole plane can have very different values.", "The cut breaks 3.0 As–Se (2.45 Å) and 1.5 As–S (2.26 Å) bonds per nm², for the two new faces together.", "The slab is bare and stoichiometric. A learned potential (PET-OMat) chose its cut and starting positions, from which r²SCAN+rVV10 relaxed it, with its middle held. A reconstruction may have been missed.", "The remaining notes are on the crystal's structure and ground state.", "The gap in r²SCAN+rVV10 is typically 20 to 30% too narrow, by our tests."], "caution": "Some of these results are doubtful; see the notes after them.", "values": {"surface_energy_J_per_m2": 0.41, "ionisation_energy_eV": 5.6, "electron_affinity_eV": 4.36, "ionisation_energy_hse06_eV": 5.89, "electron_affinity_hse06_eV": 4.1, "gap_at_face_eV": 1.23, "tensile_surface_stress_averaged_over_directions_N_per_m": 0.1, "outer_atoms_move_out_from_slab_middle_A": {"S": 0.24, "As": 0.0}}, "structure": {"cell": {"a": 4.483, "b": 9.459, "c": 11.922, "beta": 107.48}, "sites": [["As", "4e", 0.053, 0.1288, 0.2786], ["As", "4e", 0.288, 0.673, 0.9832], ["Se", "4e", 0.1803, 0.0825, 0.6633], ["S", "4e", 0.0603, 0.7044, 0.5987], ["S", "4e", 0.3688, 0.6313, 0.3831]], "relaxed_in": "r²SCAN+rVV10", "starting_structure": "a calculated one from the Materials Project", "slab": {"atoms": 100, "thickness_A": 18.3, "surface_cell": {"a": 9.46, "b": 13.94, "gamma": 90.0}}}, "ground_state": {"method": "r²SCAN+rVV10", "program": "dft", "energy_above_hull_meV_per_atom": 20, "magnetic_order": "none"}, "notes_on_the_results": {"notes": ["Relaxing forms new As–Se bonds of 2.17 Å in place of severed ones.", "It moves As atoms by up to 1.5 Å, so the values are of a face that has rearranged, and may no longer end as it was cut.", "Another cut of this face gives 0.34 J/m².", "The remaining notes are on the crystal's structure and ground state.", "The crystal's relaxation moved far from the starting structure.", "The crystal lies 20 meV per atom above another structure of this formula, one from our own calculations in space group P2_1/c too but with its atoms arranged differently."]}, "run_times": {"this_property": ["The learned potential PET-OMat, first guess at the structure, which DFT may not use (20 atoms): 12 s on 4 vCPUs (AMD EPYC).", "The learned potential PET-OMat, screening and relaxations of candidate slabs, 3 runs (at most 128 atoms): from 1.8 min (1 face) to 7.1 min (14 faces) on 16 vCPUs, summing to 12 min.", "r²SCAN+rVV10 relaxation in a fixed cell, 10 runs (4 k-points, cell with vacuum): from 30 s (60 atoms, 6 steps) to 4.3 min (60 atoms, 19 steps) on 16 vCPUs, summing to 25 min.", "r²SCAN+rVV10 single point, 17 runs: from 4 s (20 atoms, 36 k-points) to 49 s (60 atoms, 6 k-points, cell with vacuum) on 16 vCPUs, summing to 7.5 min.", "r²SCAN+rVV10 single point (20 atoms, 28 k-points): 27 s on 4 vCPUs (Intel Xeon).", "r²SCAN+rVV10 single point with band energies, 6 runs: from 11 s (20 atoms, 45 k-points, bands at 1 k-point) to 3.1 min (100 atoms, 6 k-points, bands at 12 k-points, cell with vacuum) on 16 vCPUs, summing to 12 min.", "r²SCAN+rVV10 single point with band energies (20 atoms, 20 k-points, bands at 1 k-point): 14 s on 4 vCPUs (Intel Xeon).", "HSE06 single point with band energies (20 atoms, 45 k-points, bands at 2 k-points): 28 s on 32 vCPUs (AMD EPYC).", "HSE06 single point, 5 runs (60 atoms, cell with vacuum): from 1.8 min to 7.4 min (both of those: 4 k-points) on 16 vCPUs, summing to 20 min.", "Together these used 21 vCPU-hours.", "These runs were for 5 cuts of its faces together."]}}